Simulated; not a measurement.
{"material": "amorphous Al₅₀Si₅₀ oxide", "family": "amorphous high-κ oxides", "design": {"base": "Al", "second": "Si", "second_percent": 50, "third": null, "third_percent": 0, "fourth": null, "fourth_percent": 0, "nitrogen": 0}, "nominal_atomic_percent": {"Al": 18.18, "O": 63.64, "Si": 18.18}, "method": "One cell of this glass, which learned potentials quenched from the melt and DFT then relaxed. One cell's values scatter about the glass's. Springs kept the hot anions from pairing. So fast a quench leaves more disorder than a real glass has, and the composition may really crystallise or unmix. VASP then calculated the cells in r²SCAN+rVV10 at one k-point, without spin. A cell counts as relaxed if no force is over 0.15 eV/Å. A learned potential proposes how the ions follow a strain or a field, and directions in which it slides are pinned. That can leave one cell's modulus a fifth too high. The moduli are Voigt's averages, an upper bound. Neighbours are counted within 1.32 times the cation's usual distance to its three nearest anions, and their means are over the cations. The mean bond length averages each kind of bond's median. The formation energy is from the elements' crystals and molecules, whose runs had their own cutoff and k-meshes, with no correction. The electrons' responses are plain r²SCAN's. The spectrum is of independent electrons on a finer mesh, with the empty bands raised by HSE06's shift. Tauc's line is fitted where α is 30,000 to 200,000 per cm, and no gap is given where it ends well below the cells' lowest transitions. The index is at 633 nm, from ε∞ in a finite field, with that spectrum's dispersion.", "check_against_measurements": {"summary": "Against measurements on dense films and bulk glasses of oxides and oxynitrides, this method's mean error, and its root-mean-square error in a change, were: density 1% low and 5% (45 cases); Young's modulus 18% low and 21% (29 cases); index 1% high and 3% (34 cases); dielectric constant κ 3% low and 37% (76 cases); Tauc gap 13% low and 23% (31 cases, and 1 with no value). Over amorphous materials of all sorts, they were 1% high and 2% for 50 bond lengths, and 1% high and 13% for 53 coordination numbers. No formation energy or thermal conductivity was compared.", "properties": {"density": {"bar": "met", "least_change_taken_as_resolved": "12%"}, "Young's modulus": {"bar": "missed, with an error in a change of 21% (23% among films), against a bar of 11% and 64% for predicting no change", "least_change_taken_as_resolved": "26%"}, "refractive index": {"bar": "missed, with an error in a change of 4.1% among films, against a bar of 3.5% and 19% for predicting no change", "least_change_taken_as_resolved": "7%"}, "dielectric constant κ": {"bar": "missed, with an error in a change of 37% (45% among films), against a bar of 15% and 90% for predicting no change", "least_change_taken_as_resolved": "57%"}, "Tauc gap": {"bar": "missed, with an error in a change of 23%, against a bar of 9% and 39% for predicting no change", "least_change_taken_as_resolved": "26%"}, "mean bond length": {"bar": "missed, with an error in a change of 2.7% among films, against a bar of 2% and 22% for predicting no change", "least_change_taken_as_resolved": "4%"}, "mean coordination number": {"bar": "missed, with an error in a change of 13% (15% among films), against a bar of 10% and 69% for predicting no change", "least_change_taken_as_resolved": "17%"}}}, "atoms_in_the_cell": {"Al": 18, "O": 63, "Si": 18}, "density_g_per_cm3": 2.616, "youngs_modulus_gpa": 87.491, "mean_coordination": 4.139, "mean_bond_length_angstrom": 1.712, "formation_energy_ev_per_atom": -3.031, "static_dielectric_constant": 5.885, "refractive_index": 1.562, "tauc_gap_ev": 6.055, "bulk_modulus_gpa": 61.807, "shear_modulus_gpa": 34.607, "electronic_dielectric_constant": 2.408, "hse06_gap_between_levels_at_gamma_ev": 5.154, "failures": [], "structure_from_the_learned_potential": {"cubic_cell_side_angstrom": 10.85, "positions_angstrom": {"Al": [[2.222, 0.766, 5.184], [10.121, 3.681, 8.485], [3.888, 7.675, 3.229], [0.357, 0.786, 2.781], [3.266, 1.689, 0.582], [2.06, 6.284, 4.131], [8.783, 4.17, 0.278], [0.763, 0.848, 8.146], [8.249, 9.507, 5.796], [7.064, 3.296, 9.373], [3.632, 6.146, 10.26], [9.074, 3.183, 3.457], [1.273, 3.542, 3.819], [7.42, 9.603, 0.371], [2.7, 4.656, 1.647], [4.048, 10.194, 1.53], [4.17, 2.493, 3.201], [1.037, 10.269, 0.018]], "O": [[3.228, 6.136, 2.76], [3.821, 7.872, 10.431], [10.234, 5.603, 0.337], [10.084, 8.3, 7.818], [0.132, 10.265, 9.251], [5.913, 8.305, 8.925], [7.549, 8.206, 1.335], [5.854, 4.016, 8.474], [0.722, 10.074, 3.285], [6.439, 5.887, 1.899], [10.231, 4.127, 6.879], [3.031, 9.031, 2.459], [9.72, 6.922, 2.612], [4.435, 1.7, 10.125], [4.396, 5.001, 0.583], [1.423, 4.913, 5.008], [2.064, 5.741, 0.208], [7.18, 8.491, 6.65], [5.416, 8.229, 2.794], [9.069, 4.412, 2.112], [2.939, 3.72, 3.243], [2.079, 1.117, 9.217], [3.95, 1.544, 7.474], [0.839, 4.873, 2.446], [0.418, 6.412, 6.484], [10.43, 3.599, 4.43], [2.363, 3.059, 0.92], [3.748, 1.897, 4.931], [6.041, 1.98, 6.031], [7.614, 0.063, 5.024], [0.011, 0.553, 0.97], [5.738, 6.29, 7.091], [4.148, 1.034, 2.147], [5.461, 9.774, 0.305], [4.534, 8.616, 6.772], [4.328, 4.038, 6.461], [0.841, 6.865, 9.125], [1.398, 1.7, 3.82], [5.425, 3.426, 2.415], [9.272, 2.514, 0.252], [7.496, 7.194, 3.853], [8.947, 10.532, 7.546], [2.943, 10.036, 5.242], [1.149, 0.876, 6.51], [3.23, 7.443, 4.928], [4.024, 10.183, 8.961], [8.545, 2.005, 6.439], [9.475, 5.841, 4.897], [10.135, 1.851, 8.445], [0.865, 8.793, 0.945], [9.398, 8.59, 4.872], [6.932, 3.952, 0.262], [0.614, 4.214, 9.399], [8.486, 9.328, 9.847], [9.648, 1.647, 2.69], [1.11, 7.539, 3.419], [8.644, 4.202, 9.319], [7.598, 2.639, 4.084], [3.747, 5.608, 8.632], [8.088, 0.219, 1.017], [1.893, 8.402, 7.144], [2.66, 10.797, 0.533], [7.51, 1.659, 8.888]], "Si": [[7.432, 1.632, 5.307], [0.743, 5.605, 10.128], [4.545, 2.438, 6.284], [3.098, 8.678, 6.063], [0.633, 7.468, 7.618], [9.316, 1.196, 1.1], [9.088, 7.204, 4.131], [6.752, 7.388, 2.436], [10.681, 5.04, 5.676], [10.283, 5.561, 2.017], [9.572, 9.5, 8.735], [4.901, 5.014, 7.682], [5.875, 7.896, 7.318], [4.759, 9.012, 9.809], [1.318, 8.815, 2.496], [3.68, 0.932, 8.933], [5.781, 4.535, 1.334], [8.675, 1.31, 7.862]]}}, "structure_relaxed_by_dft": {"cubic_cell_side_angstrom": 10.826, "positions_angstrom": {"Al": [[2.218, 0.776, 5.179], [10.099, 3.671, 8.473], [3.888, 7.65, 3.22], [0.33, 0.757, 2.797], [3.233, 1.672, 0.569], [2.079, 6.261, 4.176], [8.764, 4.163, 0.272], [0.774, 0.864, 8.151], [8.249, 9.512, 5.803], [7.035, 3.283, 9.354], [3.619, 6.139, 10.252], [9.045, 3.184, 3.452], [1.263, 3.518, 3.797], [7.395, 9.589, 0.356], [2.689, 4.644, 1.652], [4.03, 10.155, 1.533], [4.161, 2.472, 3.188], [1.018, 10.206, 0.04]], "O": [[3.214, 6.112, 2.772], [3.789, 7.867, 10.429], [10.209, 5.584, 0.328], [10.094, 8.286, 7.789], [0.143, 10.249, 9.236], [5.893, 8.262, 8.921], [7.548, 8.181, 1.302], [5.835, 4.019, 8.455], [0.695, 10.024, 3.297], [6.442, 5.87, 1.918], [10.204, 4.181, 6.89], [3.007, 8.996, 2.462], [9.699, 6.926, 2.592], [4.444, 1.684, 10.122], [4.389, 5.006, 0.592], [1.439, 4.864, 5.004], [2.055, 5.736, 0.221], [7.214, 8.47, 6.669], [5.402, 8.229, 2.753], [9.042, 4.405, 2.108], [2.926, 3.692, 3.225], [2.094, 1.148, 9.205], [3.963, 1.544, 7.455], [0.826, 4.842, 2.436], [0.474, 6.432, 6.41], [10.397, 3.599, 4.432], [2.353, 3.061, 0.894], [3.733, 1.894, 4.916], [6.03, 2.024, 6.019], [7.565, 0.063, 5.016], [10.82, 0.517, 0.986], [5.724, 6.285, 7.065], [4.116, 1.019, 2.143], [5.448, 9.753, 0.305], [4.571, 8.638, 6.742], [4.285, 4.05, 6.447], [0.846, 6.826, 9.084], [1.377, 1.684, 3.818], [5.418, 3.407, 2.414], [9.272, 2.512, 0.252], [7.487, 7.223, 3.845], [8.943, 10.508, 7.503], [2.932, 10.025, 5.227], [1.16, 0.896, 6.515], [3.256, 7.431, 4.932], [4.018, 10.161, 8.934], [8.538, 2.004, 6.404], [9.464, 5.847, 4.873], [10.111, 1.848, 8.422], [0.842, 8.73, 0.961], [9.402, 8.603, 4.87], [6.914, 3.944, 0.26], [0.62, 4.179, 9.394], [8.468, 9.321, 9.811], [9.618, 1.646, 2.693], [1.104, 7.494, 3.458], [8.617, 4.178, 9.293], [7.561, 2.649, 4.062], [3.731, 5.617, 8.618], [8.046, 0.228, 1.017], [1.939, 8.392, 7.158], [2.64, 10.749, 0.527], [7.483, 1.649, 8.85]], "Si": [[7.403, 1.64, 5.286], [0.746, 5.58, 10.104], [4.526, 2.453, 6.266], [3.124, 8.676, 6.055], [0.665, 7.455, 7.583], [9.288, 1.194, 1.1], [9.084, 7.221, 4.12], [6.749, 7.384, 2.419], [10.667, 5.033, 5.649], [10.256, 5.553, 2.011], [9.563, 9.48, 8.704], [4.881, 5.016, 7.661], [5.888, 7.886, 7.306], [4.74, 8.992, 9.791], [1.302, 8.764, 2.515], [3.691, 0.938, 8.914], [5.772, 4.525, 1.339], [8.656, 1.309, 7.829]]}}, "run_times": ["melt and quench on the learned potential PET-MAD-S 1.6, 6 runs (99 atoms): 3,460 to 7,322 s each on 4 vCPUs (AMD EPYC, Intel Xeon).", "r²SCAN+rVV10 relaxation in VASP, 6 runs (99 atoms): 212 to 810 s each on 16 vCPUs (AMD EPYC, Intel Xeon).", "r²SCAN response to a field in VASP, 4 runs (99 atoms): 563 to 975 s each on 16 vCPUs (AMD EPYC, Intel Xeon).", "r²SCAN+rVV10 force constants in VASP, 4 runs (99 atoms): 363 to 552 s each on 16 vCPUs (AMD EPYC, Intel Xeon).", "r²SCAN+rVV10 elastic constants in VASP, 6 runs (99 atoms): 612 to 950 s each on 16 vCPUs (AMD EPYC, Intel Xeon).", "HSE06 levels in VASP, 4 runs (99 atoms): 80 to 132 s each on 16 vCPUs (AMD EPYC, Intel Xeon).", "r²SCAN optical spectrum in VASP, 4 runs (99 atoms): 340 to 632 s each on 16 vCPUs (AMD EPYC, Intel Xeon)."]}